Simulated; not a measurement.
{"formula": "SrYAgS3", "space_group": "P2_1/m", "property": "effective masses", "method": {"name": "r²SCAN without spin–orbit coupling or phonons, as the bare bands' conductivity masses, averaged over each edge's carriers at 300 K", "program": "The DFT code and BoltzTraP2 26.3.1", "known_error": "In our tests against HSE06 with spin–orbit coupling, r²SCAN's mean masses were 8% off for the electrons of 12 semiconductors and 13% off for the holes of nine, which were mostly too light."}, "notes": ["A carrier's mass is the harmonic mean over directions.", "The distance to the next band is the least at one k-point, among the states within 0.1 eV of the edge.", "Coordinates of k are in the reciprocal axes of the conventional cell.", "The remaining notes are on the crystal's structure and ground state.", "r²SCAN puts Cu's and Ag's filled d levels too high, so such a compound's gap is typically 0.6 to 1.1 eV too narrow, and can close."], "caution": "The crystal's structure or ground state is in some doubt; see the notes after the results.", "structure": {"cell": {"a": 8.208, "b": 4.027, "c": 8.9, "beta": 104.22}, "sites": [["Ag", "2e", 0.0955, 0.25, 0.0861], ["Sr", "2e", 0.1981, 0.25, 0.7373], ["Y", "2e", 0.6732, 0.25, 0.6651], ["S", "2e", 0.1042, 0.25, 0.3708], ["S", "2e", 0.5606, 0.25, 0.346], ["S", "2e", 0.7456, 0.25, 0.986]], "relaxed_in": "r²SCAN", "starting_structure": "a calculated one from the Alexandria database"}, "values": {"electron_mass_mₑ": 0.51, "electron_masses_by_direction_mₑ": {"along b": 0.35, "at 4° from a": 0.39, "at 4° from the normal to the ab plane": 2.2}, "electron_density_of_states_mass_mₑ": 0.64, "effective_density_of_conduction_states_at_300_K_per_cm3": 1.3e+19, "conduction_bottom_at": "zone-boundary point k = (0, 0, 0.5)", "distance_to_the_next_conduction_band_eV": 0.43, "hole_mass_mₑ": 1.2, "hole_masses_by_direction_mₑ": {"along b": 0.44, "at 2° from the normal to the bc plane": 4.8, "at 2° from c": 22}, "hole_density_of_states_mass_mₑ": 2.6, "effective_density_of_valence_states_at_300_K_per_cm3": 1.1e+20, "valence_top_at": "Γ", "distance_to_the_next_valence_band_eV": 0.32}, "ground_state": {"method": "r²SCAN", "program": "dft", "energy_above_hull_meV_per_atom": 22, "magnetic_order": "none"}, "notes_on_the_results": {"notes": ["The remaining notes are on the crystal's structure and ground state.", "Another structure of this formula, one from OQMD in space group C2/m, lies 19 meV per atom below the crystal."]}, "run_times": {"this_property": ["r²SCAN single point with band energies, 6 runs (12 atoms, 36 k-points): from 7 s (bands at 59 k-points) to 15 s (bands at 320 k-points) on 16 vCPUs (AMD EPYC), summing to 66 s.", "BoltzTraP2, band interpolation and Boltzmann transport (12 atoms, 4 bands, 672 irreducible k-points): 33 s on 4 vCPUs (AMD EPYC).", "Together these used 20 vCPU-minutes."]}}